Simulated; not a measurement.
{"material": "GaN with Sc on 25% of the cation sites, as a (0001) film at -2% biaxial strain", "series": ["GaN with n Sc on cation sites, in a cell of 48 formula units, as a film at -2% strain: the number n changes", "GaN with 12 Sc on cation sites, in a cell of 48 formula units, as a film: the strain changes"], "method": "Plane-wave PAW DFT in our DFT code, with static nuclei, in a neutral periodic cell of 48 formula units, Ga36Sc12N48. Structures were searched with the learned potential PET-MAD, which also proposed the steps, and relaxed on r²SCAN+rVV10's forces at the k-point (¼, ¼, ¼). Values in r²SCAN, PBEsol and LDA are each relaxed again in that functional, on its own lattice, and HSE06's are single points on the r²SCAN+rVV10 structures. Energies, gaps and charges are taken on four k-points that include Γ, after a search for lower electronic states, which also tries spin in the main method, and in the others if the gap is narrow. A gap is between the last filled and the first empty level there, a defect's included. The smooth cutoff is centred at 570 eV, or 510 eV in HSE06. The film is a bulk cell with no surfaces, whose plane is held at this strain from the same composition's stress-free wurtzite phase (positive is tensile). Its height is free. The cations are in one fixed quasi-random arrangement. Coordinations are Hoppe's effective ones, with their weighted bond lengths. The dopants' and vacancies' sites aren't searched again in the reversed state, so it can differ in energy. Uniform reversal is a climbing elastic band on which the columns of atoms along c are held in step. The atoms are otherwise free. A barrier is its top over the starting state. That top wasn't tested for a second unstable direction, so a lower way may lie beside it. The polarisation is half the charge that a reversal moves along c, by Berry phases. Those phases, and the images' and the reversed state's energies, are at (¼, ¼, ¼). The steepest slope is the field along c at which the band's own path would run downhill throughout. Nothing is relaxed in a field, so it only estimates the intrinsic coercive field. Real films switch by nuclei and moving walls, at lower fields. The free path holds no atoms, and its barrier depends on the cell's size. It was searched with PET-MAD, on which its way between the saddles rests. The other methods have only the saddle that is highest in the main one.", "known_errors": ["The checks against measurements give mean differences, for r²SCAN+rVV10 unless another method is named. Our marks were set beforehand. A value's is in brackets, and changes between compositions or stresses have to be within 50% of their size, with 80% going the right way.", "The polarisation, against the remanent one of AlScN, AlBN, AlYN, AlGdN, GaScN and ZnMgO films: 7% off on 15 values (mark 10%); the changes are 37% off; 6 of 6 go the right way. This met our marks.", "The steepest slope of a uniform reversal's energy against its polarisation, in stress-free cells, against alloy films' coercive fields: 4.0 times as large on 9 values (mark 50%). This missed our marks. In clamped AlScN it's 6 times. Films switch by nuclei and moving walls.", "That slope's relative changes, against those of coercive fields: the changes are 39% off; 12 of 14 go the right way. This met our marks.", "Barriers have no measured values. Other dopants weren't checked, nor the effects of vacancies.", "VASP's r²SCAN+rVV10 differs by 1% on 6 barriers (of 228 meV per formula unit on average).", "In undoped crystals, on 24 barriers (of 409 meV per formula unit on average), the differences from the RPA are 3% for r²SCAN+rVV10, 4% for r²SCAN, 8% for PBEsol, 4% for LDA and 2% for HSE06.", "The free path is searched twice, the second time harder, and the lower sound one is kept. ", "Our DFT code warns that the Berry phases' mesh is coarse, but 2×2×4 k-points changed 7 polarisations by 0.2% at most.", "Another quasi-random arrangement of the dopants changed 12 uniform barriers by 4% on average, and 19 meV per formula unit at most."], "starting_state": {"r²SCAN+rVV10": {"a_A": 3.202, "c_A": 5.283, "c_over_a": 1.65, "mean_u": 0.3758, "least_and_most_buckling_of_a_column_A": [0.53, 0.71], "volume_per_cation_site_A3": 23.45, "by_element": {"Ga": {"coordination": 4.0, "bond_A": 1.939, "bader_charge_e": 1.65}, "Sc": {"coordination": 4.0, "bond_A": 2.057, "bader_charge_e": 1.88}, "N": {"coordination": 3.9, "bond_A": 1.962, "bader_charge_e": -1.71}}, "mean_stress_in_the_plane_GPa": -7.2}, "gap_eV": {"r²SCAN+rVV10": 3.03, "HSE06": 3.89}}, "uniform_reversal": {"by the layered hexagonal structure": {"motion": "Each buckled layer flattens, and buckles the other way.", "barrier_meV_per_formula_unit": {"r²SCAN+rVV10": 508.1, "r²SCAN": 498.7, "PBEsol": 482.2, "LDA": 505.4, "HSE06": 507.3}, "polarisation_uC_per_cm2": {"r²SCAN+rVV10": 130.9, "r²SCAN": 130.3, "PBEsol": 130.9, "LDA": 133.5}, "steepest_slope_as_a_field_there_and_back_MV_per_cm": {"r²SCAN+rVV10": [38.4, 39.3], "r²SCAN": [37.3, 38.0], "PBEsol": [36.2, 37.0], "LDA": [37.9, 38.8]}, "reversed_state's_energy_meV_per_formula_unit": {"r²SCAN+rVV10": 1.7, "r²SCAN": 1.6, "PBEsol": 1.3, "LDA": 1.4}, "r²SCAN+rVV10": {"anions'_mean_travel_against_the_cations_A": 1.314, "effective_charge_of_an_anion_over_that_travel_e": -2.92, "images": {"charge_switched_uC_per_cm2": [0.0, 1.6, 7.1, 23.0, 50.3, 87.2, 131.7, 176.7, 214.0, 241.4, 256.1, 260.7, 261.8], "energy_meV_per_formula_unit": [0.0, 3.9, 24.5, 90.7, 239.0, 420.2, 508.1, 417.5, 229.5, 79.8, 20.9, 4.5, 1.7], "largest_force_left_eV_per_A": 0.04}}, "top": {"r²SCAN+rVV10": {"a_A": 3.202, "c_A": 5.152, "c_over_a": 1.609, "mean_u": 0.5006, "least_and_most_buckling_of_a_column_A": [-0.01, 0.0], "volume_per_cation_site_A3": 22.87, "by_element": {"Ga": {"coordination": 3.1, "bond_A": 1.825, "bader_charge_e": 1.67}, "Sc": {"coordination": 3.8, "bond_A": 2.013, "bader_charge_e": 1.88}, "N": {"coordination": 3.1, "bond_A": 1.858, "bader_charge_e": -1.72}}, "mean_stress_in_the_plane_GPa": -29.1}, "gap_eV": {"r²SCAN+rVV10": 2.68, "HSE06": 3.45}}}}, "lowest_free_path_found": {"search": "PET-MAD relaxed 10 paths, towards 1 reversed state. The one that was kept, by its r²SCAN+rVV10 top, began as the route by the layered hexagonal structure, taken by single columns. It has 21 high summits in PET-MAD, of which r²SCAN+rVV10 refined 1.", "barrier_meV_per_formula_unit": {"r²SCAN+rVV10": 103.4, "r²SCAN": 96.8, "PBEsol": 95.8, "LDA": 102.9, "HSE06": 93.1}, "r²SCAN+rVV10": {"barrier_eV_per_cell": 4.96, "barrier_over_the_lowest_uniform_one": 0.2, "columns_at_the_top": {"under a fifth of the way": 8, "on their way": 1, "over four fifths of the way": 15}}, "top": {"r²SCAN+rVV10": {"a_A": 3.202, "c_A": 5.412, "c_over_a": 1.69, "mean_u": 0.5389, "least_and_most_buckling_of_a_column_A": [-0.77, 0.74], "volume_per_cation_site_A3": 24.02, "by_element": {"Ga": {"coordination": 3.9, "bond_A": 1.932, "bader_charge_e": 1.66}, "Sc": {"coordination": 4.0, "bond_A": 2.054, "bader_charge_e": 1.89}, "N": {"coordination": 3.9, "bond_A": 1.956, "bader_charge_e": -1.71}}, "mean_stress_in_the_plane_GPa": -7.7}, "gap_eV": {"r²SCAN+rVV10": 2.71, "HSE06": 3.52}}}, "changes": {"from": "GaN with Sc on 25% of the cation sites, as a (0001) film at 0% biaxial strain", "the barrier to uniform reversal by the layered hexagonal structure, in meV per formula unit": {"r²SCAN+rVV10": 123.0, "r²SCAN": 113.1, "PBEsol": 119.3, "LDA": 128.8, "HSE06": 115.2, "methods_agree_on_the_sign": "yes"}, "the barrier on the lowest free path found, in meV per formula unit": {"r²SCAN+rVV10": 6.3, "r²SCAN": 4.8, "PBEsol": 5.6, "LDA": 6.7, "HSE06": 3.0, "methods_agree_on_the_sign": "yes"}, "the polarisation that reverses by the layered hexagonal structure, in μC/cm²": {"r²SCAN+rVV10": 9.6, "r²SCAN": 9.2, "PBEsol": 9.4, "LDA": 9.9, "methods_agree_on_the_sign": "yes"}}, "r²SCAN+rVV10_structure_at_the_top_by_the_layered_hexagonal_structure": {"cell_A": [[9.605, 0.0, 0.0], [0.0, 11.091, 0.0], [0.0, 0.0, 10.304]], "fractional_positions": {"Ga": "0.9947 0.0109 0.9679; 0.1551 0.2574 0.9326; 0.0017 0.1652 0.2316; 0.1673 0.4096 0.2488; 0.9971 0.9976 0.4653; 0.1597 0.2476 0.4954; 0.9866 0.1682 0.6979; 0.1555 0.4225 0.6910; 0.0033 0.4938 0.9914; 0.0057 0.6725 0.2079; 0.1635 0.9225 0.2009; 0.9939 0.5041 0.4525; 0.1604 0.7520 0.4705; 0.9934 0.6660 0.7360; 0.1609 0.9199 0.7340; 0.3266 0.1732 0.2100; 0.4974 0.4042 0.2230; 0.5080 0.2466 0.4827; 0.3306 0.4938 0.9669; 0.5017 0.7382 0.9671; 0.4995 0.9213 0.2100; 0.5045 0.7509 0.4743; 0.5055 0.9141 0.7260; 0.8381 0.2548 0.9820; 0.6663 0.1603 0.1902; 0.6692 0.0000 0.4696; 0.8278 0.2475 0.4496; 0.6764 0.1641 0.7443; 0.8394 0.4170 0.7204; 0.6704 0.5036 0.9791; 0.8341 0.7468 0.9809; 0.8364 0.9195 0.2232; 0.6732 0.4995 0.4665; 0.8360 0.7497 0.4580; 0.6798 0.6713 0.7190; 0.8373 0.9172 0.7114", "Sc": "0.1605 0.7519 0.9683; 0.3339 0.0052 0.9744; 0.4995 0.2565 0.9595; 0.3343 0.0009 0.4584; 0.3309 0.1664 0.7192; 0.5113 0.4206 0.7194; 0.3299 0.6614 0.2236; 0.3367 0.4938 0.4745; 0.3301 0.6704 0.7157; 0.6740 0.9889 0.9647; 0.8342 0.4147 0.2202; 0.6647 0.6699 0.2264", "N": "0.9994 0.0029 0.2228; 0.1623 0.2483 0.2197; 0.9952 0.1639 0.4723; 0.1501 0.4109 0.4660; 0.9995 0.0042 0.7109; 0.1474 0.2576 0.7091; 0.9959 0.1729 0.9578; 0.1676 0.4160 0.9745; 0.0153 0.5080 0.2200; 0.1646 0.7589 0.1892; 0.0008 0.6658 0.4744; 0.1577 0.9133 0.4565; 0.9976 0.5029 0.7245; 0.1530 0.7561 0.7500; 0.9876 0.6550 0.9700; 0.1562 0.9298 0.9790; 0.3332 0.0070 0.2179; 0.4975 0.2424 0.1945; 0.3348 0.1791 0.4945; 0.5205 0.4095 0.5007; 0.3334 0.9869 0.7161; 0.5131 0.2440 0.7474; 0.3185 0.1764 0.9354; 0.5028 0.4326 0.9418; 0.3375 0.4827 0.2552; 0.4919 0.7622 0.2338; 0.3302 0.6761 0.4713; 0.5108 0.9150 0.4807; 0.3244 0.4955 0.6869; 0.5152 0.7486 0.7082; 0.3381 0.6568 0.9688; 0.4962 0.8997 0.9560; 0.6682 0.9944 0.1943; 0.8305 0.2365 0.2315; 0.6647 0.1616 0.4565; 0.8339 0.4153 0.4439; 0.6728 0.9987 0.7405; 0.8262 0.2552 0.7007; 0.6795 0.1678 0.9783; 0.8340 0.4170 0.9972; 0.6512 0.4928 0.2077; 0.8463 0.7558 0.2377; 0.6681 0.6634 0.4488; 0.8311 0.9165 0.4687; 0.6880 0.5111 0.7386; 0.8384 0.7545 0.7017; 0.6698 0.6687 0.9972; 0.8513 0.9063 0.9665"}}, "run_times": ["one route's r²SCAN+rVV10 relaxations and elastic bands in our DFT code, with starts and steps from PET-MAD (96 atoms): 1,126 s on 8 vCPUs (Intel Xeon).", "a search for paths with PET-MAD, and its r²SCAN+rVV10 saddles in our DFT code, 2 runs (96 atoms): 3,480 to 6,328 s each on 8 vCPUs (Intel Xeon).", "r²SCAN+rVV10 single points in our DFT code, with a search for lower electronic states and Bader charges (96 atoms): 562 s on 8 vCPUs (AMD EPYC).", "the phases, bands and saddle relaxed again in r²SCAN, in our DFT code, with steps from PET-MAD (96 atoms): 773 s on 8 vCPUs (AMD EPYC).", "r²SCAN single points in our DFT code, with a search for lower electronic states (96 atoms): 261 s on 8 vCPUs (AMD EPYC).", "the phases, bands and saddle relaxed again in PBEsol, in our DFT code, with steps from PET-MAD (96 atoms): 741 s on 8 vCPUs (Intel Xeon).", "PBEsol single points in our DFT code, with a search for lower electronic states (96 atoms): 178 s on 8 vCPUs (Intel Xeon).", "the phases, bands and saddle relaxed again in LDA, in our DFT code, with steps from PET-MAD (96 atoms): 512 s on 8 vCPUs (Intel Xeon).", "LDA single points in our DFT code, with a search for lower electronic states (96 atoms): 69 s on 8 vCPUs (AMD EPYC).", "HSE06 single points in our DFT code, with a search for lower electronic states (96 atoms): 1,716 s on 16 vCPUs (Intel Xeon).", "r²SCAN+rVV10 single points in our DFT code, with a search for lower electronic states and Berry phases (96 atoms): 658 s on 8 vCPUs (AMD EPYC).", "r²SCAN single points in our DFT code, with a search for lower electronic states and Berry phases (96 atoms): 669 s on 8 vCPUs (Intel Xeon).", "PBEsol single points in our DFT code, with a search for lower electronic states and Berry phases (96 atoms): 132 s on 8 vCPUs (AMD EPYC).", "LDA single points in our DFT code, with a search for lower electronic states and Berry phases (96 atoms): 142 s on 8 vCPUs (Intel Xeon)."]}